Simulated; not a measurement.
{"subject": "Segregation of B in place of Si to the (011) twin boundary of TiSi2 (C54)", "series": ["Guests in place of Si at the (011) twin boundary of TiSi2 (C54), in which the guest changes", "B in place of Si at the grain boundaries of TiSi2 (C54), in which the boundary changes"], "method": "Plane-wave PAW r²SCAN in our DFT code, at a cutoff of 360 eV, with no spin–orbit coupling, zero-point energy or entropy. The periodic cell has 192 sites and one guest for every 1.13 nm² of the boundary, 11.2 Å from its images. Its size is fixed, and its second boundary, whose atoms are held, is 12.0 Å away. The learned potential PET-MAD proposed forms at the boundary from 24 starts. r²SCAN relaxed 5 of those forms, mostly the likeliest to be lowest. The perfect crystal, in a cell of 96 sites, was searched likewise. Throughout, the perfect crystal included, the guest replaces one Si atom. It may prefer another sort of site, which isn't compared here. A guest beside a vacancy wasn't tried, and a large one may lie lower there. Relaxations ran to 0.015 eV/Å, looser than the program's default, on 4 k-points with a Gaussian smearing of 0.25 eV. Each energy is a single point on 22 k-points, at a smearing of 0.15 eV, with a search for lower electronic states, extrapolated to no smearing. In those the program solves a few k-points and interpolates to the rest, which isn't its default, and the search's trials take a coarser mesh. The other cells' meshes are about as dense. The other methods are such single points on r²SCAN's lowest structures, scaled to their own volume of TiSi2: PBEsol (330 eV, lengths × 0.996) and RPBE (330 eV, lengths × 1.0114). Neighbours are an element's atoms up to 1.25 times as far as its nearest. A segregation energy is a form's energy less that of the guest's lowest form in the perfect crystal, so a negative one means that the boundary binds it. Whether the guest would dissolve or precipitate isn't tested.", "known_errors": "In our tests on 6 cases in conducting compounds, twice the area moved the lowest segregation energy by 0.03 eV on average (3% of the mean size, and at most 0.05 eV), and the change in the work of separation by 0.02 eV on average (2% of the mean size, and at most 0.03 eV). Harder searches on other potentials found a form over 0.05 eV lower, in the bulk or at the boundary, in 1 of 20 random cases, and on the faces in 1 of 20. The wider cells were of NiAl, RuAl and TiN, the searches were in those, ZrN and TaN, and neither had a silicide or an antisite.", "lab_check": "Too few measurements could be compared to pass or fail our segregation energies in conducting compounds. Against the only one, a loosely measured free energy in NiAl, r²SCAN bound the guest too strongly, by 438% of the measured size.", "clean_boundary": {"method": "r²SCAN", "crystal": "C54", "disorientation_deg": 88.03, "energy_J_m2": 0.273, "excess_volume_A": 0.12, "work_of_separation_J_m2": 3.71, "roomiest_hole_radius_A": 2.19, "roomiest_hole_radius_in_the_bulk_A": 1.74, "repeat_in_coincidence_cells": 1, "found_by": "A search of 1,394 trials on interatomic potentials, ranked by the learned PET-MAD, varied the grains' slide, the boundary's number of atoms and its repeat, at the crystal's composition. r²SCAN relaxed the lowest candidates, and this is the lowest of those that ended soundly, or the simplest that ties with it."}, "in_the_perfect_crystal": [{"form": "in place of Si", "r²SCAN": {"site_without_the_guest": {"neighbours": "5 Si at a mean 2.66 Å and 5 Ti at a mean 2.67 Å", "Voronoi_volume_A3": 13.9}, "guest_to_neighbours_A": {"Si": [2.34, 2.34, 2.54, 2.75, 2.75], "Ti": [2.48, 2.48, 2.72, 2.72, 2.75]}, "guest_Voronoi_volume_A3": 12.8, "largest_move_of_the_host_A": 0.17, "guest_Bader_charge_e": -0.91}}], "at_the_boundary": [{"form": "in place of Si, 1.1 Å from the plane", "such_places_per_nm2": 14.13, "r²SCAN": {"site_without_the_guest": {"neighbours": "4 Si at a mean 2.55 Å and 5 Ti at a mean 2.67 Å", "Voronoi_volume_A3": 14.1}, "guest_to_neighbours_A": {"Si": [2.07, 2.24], "Ti": [2.42, 2.53, 2.65, 2.76, 2.78]}, "guest_Voronoi_volume_A3": 12.7, "largest_move_of_the_host_A": 0.2, "guest_Bader_charge_e": -1.16, "segregation_energy_eV": -0.58}}, {"form": "in place of Si, 2.0 Å from the plane", "such_places_per_nm2": 14.13, "r²SCAN": {"site_without_the_guest": {"neighbours": "5 Si at a mean 2.63 Å and 5 Ti at a mean 2.69 Å", "Voronoi_volume_A3": 14.1}, "guest_to_neighbours_A": {"Si": [2.2, 2.47, 2.54, 2.58], "Ti": [2.46, 2.5, 2.58, 2.8, 2.88]}, "guest_Voronoi_volume_A3": 12.8, "largest_move_of_the_host_A": 0.25, "guest_Bader_charge_e": -0.96, "segregation_energy_eV": -0.12}}], "lowest_form": {"segregation_energy_eV": {"r²SCAN": -0.58, "PBEsol": -0.54, "RPBE": -0.55}, "agreement": "The methods agree on the sign. In r²SCAN, PBEsol and RPBE the boundary binds the guest. They span 0.04 eV, or 7% of the largest.", "second_code": "On the same structures and the relaxations' k-points, VASP's r²SCAN differs from our DFT code's by +0.004 eV, or 0.7% of the value."}, "cohesion": {"method": "The cell is parted at the weakest cut that was found for the clean boundary (others may be as weak) by 13 Å of vacuum, with a dipole correction, and relaxed. The change in the work of separation is the guest's energy on the faces less that in its lowest form at the boundary (Rice and Wang's measure), so a positive one strengthens it and a negative one embrittles it. This is ideal brittle parting, with no plasticity, and it matters only as far as the guest gathers there. r²SCAN relaxed 4 of the potential's forms on the faces.", "lab_check": "Too few measurements could be compared to pass or fail our changes to cohesion in conducting compounds. r²SCAN had the right sign for 0 of 2 guests that mechanical tests find to strengthen NiAl's boundaries, or for 2 of 2 with the guest left where the cut finds it. No other compound was checked.", "doubts": ["Some of these results are doubtful; see the notes after them."], "with_the_guest_in_its_lowest_form_on_or_just_under_either_face": {"form": "0.5 Å beneath the outermost plane of a face, though open to the vacuum, with one Si site left empty on the other face", "r²SCAN": {"site_without_the_guest": {"neighbours": "2 Si at a mean 2.33 Å and 3 Ti at a mean 2.84 Å"}, "guest_to_neighbours_A": {"Si": [1.99, 2.0, 2.0], "Ti": [2.39, 2.5, 2.5]}, "largest_move_of_the_host_A": 0.4, "guest_Bader_charge_e": -2.1, "change_in_work_function_eV": -0.06, "segregation_energy_eV": -1.79}, "change_in_work_of_separation_eV_per_guest": {"r²SCAN": -1.21, "PBEsol": -1.08, "RPBE": -1.09}, "at_this_coverage": {"r²SCAN": {"J_m2": -0.17, "percent_of_the_clean_work": -4.6}}, "agreement": "The methods agree on the sign. In r²SCAN, PBEsol and RPBE it lowers the work of separation of the boundary. They span 0.13 eV, or 11% of the largest."}, "with_the_guest_left_where_that_cut_finds_it": "the same form", "notes_on_the_results": {"doubts": ["Relaxed again without the guest, the host of the lowest form on the faces ends in another form, 0.16 eV below the clean parted cell in r²SCAN. The guest's energies there count from that host. If it takes that form only once the guest has gone, they're too high by as much."]}}, "structure": {"about": "The lowest form at the boundary, relaxed in r²SCAN, in Å, from the guest outwards. The boundary is normal to z.", "cell": [[9.558, 5.923, 0.0], [-9.558, 5.923, 0.0], [0.0, 0.0, 23.911]], "atoms": "B 0.00 0.00 0.00; Si -0.07 0.01 2.07; Si 1.04 1.81 -0.82; Ti -1.23 0.98 -1.84; Ti 1.06 -2.03 1.07; Si 2.28 -0.96 -0.87; Ti -0.05 -1.89 -1.86; Si -2.40 -1.02 -0.84; Ti 2.37 0.88 1.11; Ti -2.40 0.89 1.08; Si 1.15 0.10 -2.88; Si -1.27 2.92 -0.04; Si -1.28 -3.04 -0.05; Si 1.12 1.93 3.09; Si -1.27 2.91 2.26; Si 2.31 -1.00 3.08; Si -1.28 -3.02 2.25; Si -2.44 -1.01 3.08; Ti 3.51 1.02 -1.92; Ti 1.09 3.84 1.11; Si -1.25 -0.92 -3.89; Si 1.12 -3.97 -0.89; Si -3.66 1.94 -0.88; Ti -3.70 -2.09 1.11; Si -0.06 2.03 -3.90; Ti -0.04 3.96 -1.91; Ti -1.26 1.01 4.10; Ti -0.06 -1.91 4.09; Si 3.48 2.90 -0.05; Si 3.48 -2.99 -0.06; Si -3.62 0.08 -2.85; Si 2.31 -2.86 -2.86; Si 4.72 -0.06 -0.05; Si -2.45 -2.87 -2.86; Si 2.31 3.04 -2.85; Si -2.45 3.02 -2.86; Si -4.83 -0.06 -0.05; Si 3.51 2.91 2.26; Si 3.50 -3.00 2.25; Si 1.12 -3.96 3.08; Si -3.65 1.95 3.08; Si 1.14 0.10 5.07; Si 4.73 -0.05 2.26; Si -4.83 -0.05 2.25; Ti 1.14 -1.85 -4.87; Si 3.52 -0.92 -3.91; Ti -1.27 -4.91 -1.92; Ti 4.74 -1.94 -1.92; Si -0.05 -3.87 -3.90; Ti 3.51 1.02 4.13; Ti 2.33 1.12 -4.87; Ti -4.82 -1.94 -1.91; Ti -2.45 1.11 -4.87; Ti -0.05 3.99 4.13; Si -0.06 0.20 -5.82; Si -0.05 5.87 -0.05; Si -3.63 0.10 5.07; Si 2.31 -2.86 5.07; Si 5.90 1.94 -0.88; Si -0.05 5.87 2.26; Si -1.25 -0.92 6.11; Ti 5.87 -2.08 1.11; Si -2.46 -2.86 5.08; Ti -3.64 -1.84 -4.86; Si 2.32 3.06 5.08; Si -2.46 3.04 5.08; Ti -6.05 1.02 -1.92; Ti 1.14 4.07 -4.86; Si -0.06 2.04 6.12; Si -1.26 4.99 -3.90; Si 4.73 2.04 -3.91; Ti -1.27 -4.90 4.13; Si -4.83 2.03 -3.91; Si -1.25 -2.76 -5.82; Ti 4.73 -1.94 4.12; Si 5.92 0.09 -2.87; Ti -4.83 -1.93 4.13; Si -1.25 3.15 -5.82; Si 5.90 1.95 3.10; Si 3.51 -0.92 6.12; Si 7.11 -1.02 -0.89; Si -0.06 -3.88 6.12; Si -6.04 -0.93 -3.91; Ti 7.14 0.88 1.11; Si 1.14 2.14 -6.87; Si 2.33 -0.82 -6.87; Ti -7.19 0.89 1.10; Si -2.46 -0.82 -6.86; Si 3.53 -2.76 -5.82; Si -7.23 -1.02 -0.89; Ti -6.05 1.03 4.13; Ti 1.14 -1.84 7.08; Si 4.73 0.19 -5.82; Si 3.52 3.16 -5.82; Ti 2.33 1.12 7.07; Si -4.83 0.20 -5.82; Ti -2.45 1.12 7.08; Si 5.92 0.09 5.08; Si 7.11 -1.02 3.10; Ti 5.92 -1.85 -4.86; Si 1.15 -3.78 -6.86; Si -7.22 -1.01 3.10; Si 4.72 2.04 6.12; Si -1.26 5.00 6.12; Ti -0.04 -1.75 -7.82; Ti -1.27 1.21 -7.82; Si -0.06 0.20 8.03; Si -3.63 2.14 -6.86; Si -4.84 2.04 6.12; Si -0.05 -5.72 -5.81; Ti -3.64 -1.84 7.08; Ti 1.14 4.08 7.08; Si -1.26 -2.76 8.03; Si -6.04 -0.92 6.12; Ti 3.51 1.21 -7.82; Ti 7.11 1.12 -4.86; Si -1.26 3.16 8.03; Ti -7.23 1.12 -4.86; Ti -0.05 4.18 -7.82; Si -8.42 0.09 -2.87; Si 1.13 0.29 -8.86; Si 3.52 -2.76 8.03; Ti -1.26 -4.71 -7.82; Ti 4.73 -1.75 -7.82; Si 5.93 2.15 -6.86; Si 4.72 0.20 8.03; Si 3.52 3.16 8.03; Ti -4.82 -1.75 -7.82; Si -4.83 0.20 8.03; Si 1.14 2.15 9.08; Si 2.32 -0.81 9.08; Ti 5.92 -1.85 7.08; Si -2.46 -0.81 9.08; Si 2.34 -2.67 -8.86; Si -2.44 -2.67 -8.86; Si -3.65 0.29 -8.86; Si 2.34 3.25 -8.86; Si -2.44 3.25 -8.86; Si -1.27 -0.67 -9.69; Si -8.42 0.10 5.08; Si -0.06 -5.72 8.03; Si 1.14 -3.77 9.08; Si 7.10 -0.82 -6.86; Ti -6.04 1.21 -7.82; Si -0.04 2.29 -9.69; Si -7.24 -0.82 -6.86; Si -3.63 2.15 9.08; Ti 7.11 1.12 7.08; Ti -7.23 1.13 7.07; Ti -0.05 -1.75 10.03; Ti -1.27 1.21 10.03; Si 3.51 -0.67 -9.69; Si -0.04 -3.63 -9.69; Si 5.91 0.29 -8.86; Ti 3.51 1.21 10.03; Ti -0.05 4.18 10.03; Ti 1.10 -1.61 -10.85; Si 4.73 2.29 -9.69; Si 5.92 2.15 9.08; Si -4.82 2.29 -9.69; Si 1.13 0.29 11.07; Ti -1.27 -4.71 10.03; Ti 2.37 1.35 -10.85; Ti -2.41 1.35 -10.85; Ti 4.73 -1.75 10.03; Ti -4.82 -1.75 10.03; Si -6.04 -0.67 -9.69; Si 7.10 -0.81 9.08; Ti -3.68 -1.61 -10.85; Si 2.34 -2.67 11.07; Si -7.24 -0.81 9.08; Si -2.44 -2.67 11.07; Si -3.65 0.29 11.07; Ti 1.10 4.31 -10.85; Si 2.34 3.25 11.07; Ti -6.05 1.21 10.03; Si -2.44 3.25 11.07; Si -1.27 -0.67 11.91; Si -0.04 2.29 11.91; Si -8.43 0.29 -8.86; Si 3.51 -0.67 11.91; Ti 5.88 -1.61 -10.85; Si -0.04 -3.63 11.91; Si 5.91 0.29 11.07; Si 8.29 -0.67 -9.69; Si 4.73 2.29 11.91; Si -4.82 2.29 11.91; Ti 7.15 1.35 -10.85; Ti -7.19 1.35 -10.85; Si -6.04 -0.67 11.91; Si -8.43 0.29 11.07; Si 8.29 -0.67 11.91"}, "run_times": ["relaxations with the learned potential PET-MAD, which propose the guest's sites, 3 runs (96 to 192 atoms): 76 to 275 s each on 16 vCPUs (AMD EPYC, Intel Xeon).", "r²SCAN relaxation in our DFT code, 18 runs (96 to 192 atoms): 70 to 1,260 s each on 8 vCPUs (AMD EPYC).", "r²SCAN single point, with a search for lower electronic states, in our DFT code, 2 runs (96 atoms): 284 to 372 s each on 8 vCPUs (AMD EPYC).", "PBEsol stresses of the perfect crystal, for its lattice, in our DFT code (6 atoms): 76 s on 16 vCPUs (AMD EPYC).", "PBEsol single point, with a search for lower electronic states, in our DFT code, 2 runs (96 atoms): 139 to 220 s each on 8 vCPUs (AMD EPYC).", "RPBE stresses of the perfect crystal, for its lattice, in our DFT code (6 atoms): 59 s on 16 vCPUs (AMD EPYC).", "RPBE single point, with a search for lower electronic states, in our DFT code, 2 runs (96 atoms): 164 to 165 s each on 8 vCPUs (AMD EPYC, Intel Xeon).", "r²SCAN single point, with a search for lower electronic states, in our DFT code, 3 runs (192 atoms): 32 to 75 s each on one H100.", "r²SCAN single point, with a search for lower electronic states, in our DFT code, 4 runs (192 atoms): 29 to 57 s each on one H200.", "PBEsol single point, with a search for lower electronic states, in our DFT code, 3 runs (192 atoms): 23 to 32 s each on one H200.", "PBEsol single point, with a search for lower electronic states, in our DFT code, 2 runs (192 atoms): 21 to 32 s each on one H100.", "RPBE single point, with a search for lower electronic states, in our DFT code, 4 runs (192 atoms): 20 to 30 s each on one H200.", "RPBE single point, with a search for lower electronic states, in our DFT code (192 atoms): 28 s on one H100."]}